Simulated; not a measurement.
{"formula": "LiCaSb", "space_group": "Pnma", "property": "Seebeck coefficient against doping and temperature", "of": {"carriers": "holes"}, "method": {"name": "Boltzmann equation at a constant relaxation time, on r²SCAN's bands with spin–orbit coupling", "program": "The DFT code and BoltzTraP2 26.3.1", "known_error": "In our tests on 18 doped crystals with gaps under 1 eV in r²SCAN, it missed 76 measured coefficients by 24 μV/K in the median, and nine in ten by under 100. Our checks add no k-points between the lines that a note describes, so a value can occasionally be off by several times what they show, above all where many bands cross near an edge, as in a supercell."}, "notes": ["Each mass is that of one parabolic band with as many holes and the same conductivity or Seebeck coefficient. Those are of the holes alone, and count the undoped crystal's own among them.", "The values without an axis are for grains of all orientations side by side.", "While one sign of carrier conducts, the coefficient depends on how the relaxation time changes with energy, and not on its length. The second set of values has scattering in proportion to the density of states, which in doped crystals missed measurements by more, nearly always falling short, and sometimes had the wrong sign.", "Doping only moves the Fermi level in the static crystal's bands, which is crude at 10²¹ per cm³. Phonon drag and polarons are left out, and whether the crystal can be so doped or so heated isn't calculated.", "The remaining notes are on the crystal's structure and ground state.", "With spin–orbit coupling a gap in r²SCAN is usually too narrow, so it needn't be nearer the real one than the gap without."], "caution": "Some of these results are doubtful; see the notes after them.", "values": {"net_doping_per_cm3": [1e+18, 1e+19, 1e+20, 1e+21], "seebeck_coefficient_microvolt_per_K": {"300 K": [337, 159, 66, null], "600 K": [453, 264, 122, null], "900 K": [448, 334, 168, null]}, "seebeck_coefficient_with_scattering_by_density_of_states_microvolt_per_K": {"300 K": [276, 102, 20, null], "600 K": [370, 181, 49, null], "900 K": [418, 241, 83, null]}, "seebeck_coefficient_by_axis_microvolt_per_K": {"a": {"300 K": [332, 152, 51, null], "600 K": [434, 243, 102, null], "900 K": [472, 310, 149, null]}, "b": {"300 K": [346, 171, 80, null], "600 K": [477, 288, 138, null], "900 K": [402, 357, 185, null]}, "c": {"300 K": [343, 168, 76, null], "600 K": [470, 282, 133, null], "900 K": [455, 350, 179, null]}}, "conductivity_over_relaxation_time_1e18_per_ohm_m_s": {"300 K": [0.096, 0.9, 6.8, null], "600 K": [0.08, 0.77, 6.5, null], "900 K": [0.08, 0.68, 6.0, null]}, "conductivity_over_relaxation_time_by_axis_1e18_per_ohm_m_s": {"a": {"300 K": [0.16, 1.5, 8.8, null], "600 K": [0.12, 1.2, 8.2, null], "900 K": [0.11, 0.94, 7.4, null]}, "b": {"300 K": [0.056, 0.54, 5.4, null], "600 K": [0.054, 0.53, 5.3, null], "900 K": [0.063, 0.52, 5.1, null]}, "c": {"300 K": [0.068, 0.64, 6.0, null], "600 K": [0.062, 0.61, 5.8, null], "900 K": [0.067, 0.58, 5.5, null]}}, "undoped_seebeck_coefficient_microvolt_per_K": {"600 K": 132, "900 K": 68}, "undoped_seebeck_coefficient_with_scattering_by_density_of_states_microvolt_per_K": {"600 K": 657, "900 K": 434}, "undoped_seebeck_coefficient_by_axis_microvolt_per_K": {"a": {"600 K": 542, "900 K": 348}, "b": {"600 K": -261, "900 K": -174}, "c": {"600 K": null, "900 K": null}}, "undoped_conductivity_over_relaxation_time_1e18_per_ohm_m_s": {"600 K": 0.0011, "900 K": 0.036}, "undoped_conductivity_over_relaxation_time_by_axis_1e18_per_ohm_m_s": {"a": {"600 K": 0.0013, "900 K": 0.038}, "b": {"600 K": 0.0012, "900 K": 0.039}, "c": {"600 K": 0.00095, "900 K": 0.032}}, "undoped_carriers_of_each_sign_per_cm3": {"600 K": 8800000000000000.0, "900 K": 3.1e+17}, "fermi_level_below_the_valence_band_top_eV": {"300 K": [-0.03, 0.04, 0.19, null], "600 K": [-0.14, -0.01, 0.17, null], "900 K": [-0.26, -0.08, 0.14, null]}, "conductivity_mass_in_electron_masses": {"300 K": [0.29, 0.31, 0.42, null], "600 K": [0.35, 0.36, 0.44, null], "900 K": [0.41, 0.41, 0.47, null]}, "seebeck_mass_in_electron_masses": {"300 K": [0.29, 0.31, 0.48, null], "600 K": [0.36, 0.38, 0.49, null], "900 K": [0.44, 0.45, 0.52, null]}, "highest_power_factor_over_relaxation_time_1e10_W_per_m_K2_s": {"300 K": 3.0, "600 K": 9.8, "900 K": 18}, "doping_at_that_power_factor_per_cm3": {"300 K": 1e+20, "600 K": 2e+20, "900 K": 2e+20}, "seebeck_coefficient_at_that_power_factor_microvolt_per_K": {"300 K": 61, "600 K": 101, "900 K": 121}, "with_a_coefficient_of_at_least_100_microvolt_per_K": {"highest_power_factor_over_relaxation_time_1e10_W_per_m_K2_s": {"300 K": 2.4}, "doping_at_that_power_factor_per_cm3": {"300 K": 3e+19}, "seebeck_coefficient_at_that_power_factor_microvolt_per_K": {"300 K": 101}}, "gap_of_these_bands_eV": 0.87}, "structure": {"cell": {"a": 7.657, "b": 4.626, "c": 8.321}, "sites": [["Li", "4c", 0.1507, 0.25, 0.0721], ["Ca", "4c", 0.0106, 0.25, 0.7023], ["Sb", "4c", 0.2685, 0.25, 0.4002]], "relaxed_in": "r²SCAN", "starting_structure": "a calculated one from the Materials Project"}, "ground_state": {"method": "r²SCAN", "program": "dft", "energy_above_hull_meV_per_atom": 0, "magnetic_order": "none"}, "notes_on_the_results": {"notes": ["The undoped crystal's own electrons and holes change the coefficient by 10 μV/K or more up to 10¹⁸ per cm³ at 900 K, and the second set's often at heavier doping and lower temperature too. Those values hang on the gap, and on giving electrons and holes the same relaxation time. r²SCAN usually makes a gap too narrow. HSE06 gives these bands a gap of 1.06 eV.", "The bands have a gap of 0.87 eV, against a gap of 1.01 eV without spin–orbit coupling.", "Within 0.3 eV of their top, the valence bands have maxima at Γ (one valley) and at Γ (one valley, 0.14 eV lower).", "The sums count the calculated bands' states within 1.2 eV of the band edges, with BoltzTraP2's limit on the Fermi function's argument (fd._FD_XMAX) set to 60. For the second set, our script finds the mean squared velocity at each energy in bins of 0.005 meV, on up to eight randomly shifted k-meshes.", "BoltzTraP2 interpolated the bands from 825 k-points that symmetry leaves distinct, and misses further points near the edges by about 2 meV. The crystal's lattice planes lie up to 8.3 Å apart, so each k-point near a band edge was put on a line of 12 across the zone, at right angles to those planes. As a check, the sums were repeated with lines of half as many, and with a Fourier series that is smoother from one line to the next, each time with other random shifts. That changes the given tables of Seebeck coefficients and conductivities by 5% or less, with a coefficient's size taken as at least 86 μV/K and at most 500. Any that it changes by over 5%, or doesn't give, is null, as is an axis's coefficient wherever its conductivity is. So is any mass or power factor that rests on one, or itself changes by over 10%, or whose best doping isn't settled.", "The undoped values hang on the gap, and the coefficient above all on the assumption that electrons and holes have the same relaxation time. At 600 K they hold only for a perfect crystal, since a real one's defects can outnumber so few carriers. At 300 K so few carriers cross the gap that they aren't given.", "A Seebeck coefficient is also null where the Fermi level would lie over 0.5 eV beyond the gap, which wasn't calculated.", "The highest power factor is sought among the dopings of 10¹⁷ to 10²¹ per cm³ that give the coefficient the carriers' own sign, and leave the Fermi level within 0.5 eV of the gap. At 300 K its coefficient is under 100 μV/K in size, so the carriers' own conduction of heat would leave a poor thermoelectric.", "The remaining notes are on the crystal's structure and ground state.", "Without spin–orbit coupling, a narrow gap in r²SCAN of a compound of Sb, Te, Hg or Tl can be too wide as well as too narrow."]}, "run_times": {"this_property": ["r²SCAN+SOC single point with band energies, 4 runs (12 atoms, 45 k-points): from 14 s (bands at 26 k-points) to 79 s (bands at 171 k-points) on 16 vCPUs, summing to 2.4 min.", "r²SCAN+SOC single point with band energies, 3 runs (12 atoms, 45 k-points): from 90 s to 10 min (both of those: bands at 172 k-points) on 16 vCPUs (Intel Xeon), summing to 14 min.", "BoltzTraP2, band interpolation and Boltzmann transport, 3 runs (12 atoms, 10 bands): from 15 s (825 irreducible k-points) to 29 s (664 irreducible k-points) on 4 vCPUs, summing to 70 s.", "BoltzTraP2, band interpolation and search for valleys (12 atoms, 10 bands, 316 irreducible k-points): 6 s on 4 vCPUs (AMD EPYC).", "Together these used 4.4 vCPU-hours."]}}